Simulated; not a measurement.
{"formula": "Y6Co2Ga", "space_group": "Immm", "property": "dilute substitutional solute", "of": {"solute": "Al"}, "method": {"name": "r²SCAN supercell, relaxed in a fixed cell and corrected for its strain", "program": "dft", "known_error": "In pure non-magnetic metals, plain r²SCAN missed 22 measured heats of solution by 0.13 eV on average and up to 0.5, 32 changes of volume by 0.6 Å³ and up to 3.8, with transition metals' the worst, and 18 bindings with a vacancy by 0.07 eV and up to 0.2, and all three heats at saturation were 0.3 to 0.7 eV too high; no compound was checked; no magnet was checked in this functional."}, "notes": ["One atom of Al took the place of one of Ga or Co or Y in an antiferromagnetic supercell of 72 atoms that repeats every 13.5 Å, and the atoms were relaxed in the fixed cell. Each of seven unlike sites was calculated.", "An element's sites are numbered in the order in which the structure lists them.", "The remaining notes are on the crystal's structure and ground state.", "r²SCAN puts the magnetic metals Cr, Fe and Co too low in energy beside many of their compounds, so one that has been made can seem unstable, most of all where that element is among its competing phases.", "r²SCAN can give a metal moments that are too large, or that the real one lacks, and can choose the wrong order."], "caution": "The crystal's structure or ground state is in some doubt; see the notes after the results.", "values": {"replaces": "Ga", "site": ["Ga", "2b", 0, 0.5, 0.5], "heat_of_solution_from_its_element_eV": -1.3, "chemical_potential_of_the_replaced_atom_for_that_heat_from_its_element_eV": -1.67, "heat_of_solution_at_saturation_eV": -0.17, "change_of_volume_Å3_per_solute_atom": 3.3}, "structure": {"cell": {"a": 9.421, "b": 9.618, "c": 9.881}, "sites": [["Y", "8l", 0, 0.2955, 0.2276], ["Y", "8m", 0.2021, 0, 0.1803], ["Y", "8n", 0.2847, 0.3173, 0], ["Co", "4g", 0, 0.1174, 0], ["Co", "4i", 0, 0, 0.3907], ["Ga", "2b", 0, 0.5, 0.5], ["Ga", "2d", 0.5, 0, 0.5]], "relaxed_in": "r²SCAN", "starting_structure": "a calculated one from the Materials Project"}, "ground_state": {"method": "r²SCAN", "program": "dft", "energy_above_hull_meV_per_atom": 19, "magnetic_order": "antiferromagnetic", "kind_of_order_is_decided_in_this_method": false}, "notes_on_the_results": {"notes": ["Its heat of solution on Ga1 is −1.30 eV, counted from fcc Al (space group Fm-3m), so dissolving it gives off heat. That is for the growth of the host that favours the solute most, with a chemical potential, counted from the element at 0 K, of −1.67 eV for Ga, in equilibrium with elemental Y, solid YCo from the Materials Project and solid Y₈CoGa₃ (structure by analogy). The heat would be −1.13 eV on Ga2, −0.60 eV on Co1, −0.51 eV on Co2, −0.10 eV on Y2, 0.00 eV on Y1 and 0.17 eV on Y3, in the growth that favours each. At saturation the heat on Ga1 is −0.17 eV, with chemical potentials, counted from the elements at 0 K, of −1.13 eV for Al and −1.67 eV for Ga, in equilibrium with elemental Y, solid YCo from the Materials Project, solid Y₈CoGa₃ (structure by analogy) and solid Y₁₂Co₅Al from Alexandria. That heat depends on how stable solid Y₈CoGa₃ and solid Y₁₂Co₅Al really are, for which only a predicted structure was used. With little or no cost even then, it may dissolve far beyond the dilute limit, or form a compound that isn't listed.", "With the Al on Ga1, relaxing moves the nearest atoms: 12 Y by 0.01 Å outwards on average. The Al stays on the site, and as nearest neighbours has 12 Y at 3.35 to 3.65 Å. By the cell's stress and the host's bulk modulus, each atom of Al would swell the crystal by 3.3 Å³, or 13% of a mean atom's volume. The Al itself has next to no moment. The cell has a net moment of 0.11 μB.", "On Ga2 the Al would change the volume by +0.1 Å³, and has 8 Y at 3.02 to 3.41 Å and 1 Co at 3.13 Å. On Co1 it would change the volume by +10.5 Å³, and has 1 Co at 2.78 Å, 8 Y at 2.98 to 3.09 Å and 1 Ga at 3.02 Å. On Co2 it would change the volume by +11.5 Å³, and has 1 Co at 2.44 Å. On Y2 it would change the volume by −15.3 Å³, and has 3 Co at 2.53 to 2.73 Å, 4 Y at 3.25 to 3.44 Å and 1 Ga at 3.51 Å.", "No site between the atoms was calculated. Each cell was relaxed again after the Al had been pushed 0.3 Å off its place, so that no symmetry could hold it. That lowered the cell's energy by 0.11 eV for the lone Al on Ga2, 0.11 eV for the lone Al on Co2 and 0.14 eV for the lone Al on Y2, and the results above are for those forms. A lower form may still have been missed. Zero-point motion and the entropy of vibrations are left out.", "The remaining notes are on the crystal's structure and ground state.", "The magnetic order is undecided, since the lowest states are too close to rank with confidence."]}, "run_times": {"this_property": ["Choice of a supercell: 1 s on 16 vCPUs (AMD EPYC).", "r²SCAN single point, 13 runs (spin-polarised): from 1.7 min (36 atoms, 144 k-points) to 19 min (72 atoms, 72 k-points) on 16 vCPUs (Intel Xeon), summing to 2.5 h.", "r²SCAN single point, 6 runs (72 atoms, 72 k-points, spin-polarised): 7.8 to 21 min each on 32 vCPUs, summing to 92 min.", "r²SCAN relaxation in a fixed cell, 24 runs (72 atoms, 2×2×2 k-mesh, spin-polarised): from 96 s (5 steps) to 11 min (7 steps) on 16 vCPUs (Intel Xeon), summing to 2.0 h.", "Together these used 121 vCPU-hours.", "Its runs, timed or not, include those on the perfect crystal, but not any shared ones behind its elements' energies and its competing phases."]}}